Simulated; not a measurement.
{"formula": "Pd2PtSe4", "space_group": "Imma", "property": "plasma frequency and Fermi velocity", "method": {"name": "r²SCAN", "program": "The DFT code and BoltzTraP2 26.3.1", "known_error": "In our tests on 28 metals, its plasma frequencies missed the measured ones by 13% in the median and were mostly too high, most of all in the magnets Fe and FeSn, at 1.7 and 2.6 times the measured."}, "notes": ["BoltzTraP2 interpolated the bands from 298 irreducible k-points. The sums over the Fermi surface are at 300 K, without spin–orbit coupling. The plasma frequency is Drude's, unscreened. All electrons are taken to have one mean free path λ, which isn't calculated. Correlations that make electrons heavier are left out."], "values": {"plasma_frequency_eV": 2.18, "rms_fermi_velocity_1e5_m_per_s": 3.33, "resistivity_times_mean_free_path_1e-16_ohm_m2": 36.4, "lowest_plasma_frequency_eV": 2.09, "highest_plasma_frequency_eV": 2.31, "resistivity_times_mean_free_path_along_best_axis_1e-16_ohm_m2": 32.9, "resistivity_times_mean_free_path_along_worst_axis_1e-16_ohm_m2": 38.8}, "structure": {"cell": {"a": 7.456, "b": 7.47, "c": 10.551}, "sites": [["Pd", "4c", 0.25, 0.25, 0.25], ["Pd", "4e", 0, 0.25, 0.6265], ["Pt", "4a", 0, 0, 0], ["Se", "8h", 0, 0.0204, 0.2387], ["Se", "8i", 0.2276, 0.25, 0.0099]], "relaxed_in": "r²SCAN", "starting_structure": "a calculated one from the Alexandria database"}, "ground_state": {"method": "r²SCAN", "program": "dft", "energy_above_hull_meV_per_atom": 56, "magnetic_order": "none"}, "notes_on_the_results": {"notes": ["The plasma frequency is 2.31 eV along b, 2.13 along a and 2.09 along c, with a root mean square of 2.18. On their own k-mesh, these sums have 0.34 states per eV and atom at the Fermi level.", "The resistivity times λ is 32.9 × 10⁻¹⁶ Ω m² along b, 38.1 along a and 38.8 along c, with a harmonic mean of 36.4."]}, "run_times": {"this_property": ["r²SCAN single point with band energies, 5 runs (14 atoms, 144 k-points): from 20 s (bands at 298 k-points) to 1.9 min (bands at 320 k-points) on 16 vCPUs, summing to 4.2 min.", "BoltzTraP2, band interpolation and Boltzmann transport, 3 runs (14 atoms, 7 bands): from 3 s (298 irreducible k-points) to 4 s (125 irreducible k-points) on 4 vCPUs (AMD EPYC), summing to 11 s.", "Together these used 68 vCPU-minutes."]}}